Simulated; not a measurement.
{"fragment": "Al(N(CH3)2)2I", "formula": "AlC4H12N2I", "face": "Al₃Ta(110)", "about": "Part of a network of reactions for the thermal atomic layer deposition of Al3Ta on itself. The slab was cut from the crystal at rev-vdW-DF2's lattice (a = 3.846, c = 8.550 Å), and is 8.1 Å thick, with its lowest 57% of atoms held and Al outermost. In rev-vdW-DF2 it had the lowest surface energy of 23 endings of 9 low-index faces that aren't polar, each in its smallest cell, at chemical potentials midway between those of the film's equilibria with its two neighbouring solids. In rev-vdW-DF2's tests of this slab with Cl, CO and an adatom, a finer k-mesh than the energies' moved an energy of adsorption by up to 0.01 eV (0.7%), a wider cell (where the site was the same) by 0.01 eV (0.6%), and more held layers by 0.04 eV (2.3%), where the percentages are of those energies' mean size.", "method": "Plane-wave PAW DFT. rev-vdW-DF2 made the structures and vibrations, from starts that learned potentials proposed, and r²SCAN+rVV10, optB88-vdW and RPBE are single points on those structures. optB88-vdW is close kin to rev-vdW-DF2, so their agreement shows little, and RPBE has no dispersion, so it binds large fragments too weakly. A star marks what is adsorbed. Each fragment is alone in its cell on a clean face, where a film that grows is crowded and rough. Energies are electronic, with no zero-point energy unless they say so. The slab is Al66Ta18, with its lowest 48 atoms held, in a cell of 1.40 nm² by 25 Å, with a dipole correction. Its k-mesh is 2×2 shifted for structures and 3×3 for energies, which are extrapolated from a Gaussian smearing of 0.2 eV. Each energy had a search for lower electronic states. rev-vdW-DF2's also tested for a magnet, and the other methods have spin only where it found one. Free molecules and solids were relaxed in rev-vdW-DF2 too, in cells and meshes of their own, and each method has one cutoff for them and the slab. Atoms count as bonded within 1.22 times the sum of their covalent radii plus 0.1 Å, and hollows of different stacking aren't told apart. Wavenumbers are with the slab held still, so by the reduced mass the stretch of a bond to one of its atoms is too low, by up to about half where that atom is much the lighter.", "search": "The learned potential PET-MAD relaxed 112 starts, which were made by docking it at random sites. It then tried 96 changes to the lowest. Another learned potential relaxed 144 more starts. DFT relaxed 4 of the proposed structures.", "known_errors": ["Against 9 binding energies of H, O and small molecules on Ru, Rh and Ir, derived from measurements, the mean absolute error was 0.33 eV (29% of the mean size) in rev-vdW-DF2, 0.49 (43%) in r²SCAN+rVV10, 0.33 (29%) in optB88-vdW and 0.29 (25%) in RPBE. In rev-vdW-DF2, all of them were too strong. RPBE's error is mostly that of NH₃ and two alkanes, which it binds too weakly or not at all. In rev-vdW-DF2, 7 differences between them of over 0.2 eV (0.61 on average) were 25% off, and 100% had the right sign. So rev-vdW-DF2 missed our pass mark (0.2 eV and 25%, with differences under 50% off and 85% right in sign). Trends between faces are barely tested. No measured case had a halogen, a precursor or a large ligand, or was on Mo or a compound.", "In all 26 whole reactions that were checked against tabulated enthalpies (of metal halides, carbonyls and RuO₄), all four methods put the way from the gaseous precursor to the film too far uphill, by a mean 1.6 to 1.9 eV a molecule (47% to 57% of the mean size). Their spread doesn't show this error, and how it's shared among the steps is unknown.", "A random 75 early fragments were searched again, about three times as hard and from another seed. In rev-vdW-DF2 that found a state over 0.1 eV lower (3% of a mean formation energy) in 6 of them, by at most 0.8 eV. The larger ones among them had had about 50 to 65 starts on PET-MAD, where later ones have 112."], "first_starts_that_became_something_else_on_PET-MAD": {"Al(N(CH3)2)2* + I*": 11}, "adsorption_energy_eV": {"reaction": "Al(N(CH3)2)2I(g) → Al(N(CH3)2)2I*", "rev-vdW-DF2": -3.22, "r²SCAN+rVV10": -3.41, "optB88-vdW": -3.23, "RPBE": -1.57, "range": "1.84 eV, 64% of their mean size (0.19 eV without RPBE)", "signs": "agree"}, "formation_energy_eV": {"reaction": "Al(solid) + 4 CH4(g) + 2 NH3(g) + HI(g) → Al(N(CH3)2)2I* + 5.5 H2(g)", "rev-vdW-DF2": -0.92, "r²SCAN+rVV10": -0.66, "optB88-vdW": -1.24, "RPBE": 1.73, "range": "2.97 eV, 261% of their mean size (0.58 eV without RPBE)", "signs": "differ, but only by RPBE's"}, "desorption": {"about": "Whole, by detailed balance with an ideal gas, assuming that every collision sticks with no barrier, on 15 sites a nm². It may react sooner. The adsorbate's atoms vibrate harmonically on a rigid slab, with imaginary modes and those under 50 cm⁻¹ raised to that, which understates the entropy of what is loosely bound.", "°C": [200, 300, 400], "rev-vdW-DF2_zero_point_change_on_adsorbing_eV": 0.05, "free_energy_of_adsorption_at_10_Pa_eV": {"rev-vdW-DF2": [-1.59, -1.26, -0.94], "r²SCAN+rVV10": [-1.78, -1.45, -1.13], "optB88-vdW": [-1.6, -1.28, -0.95], "RPBE": [0.06, 0.38, 0.71]}, "log10_rate_constant_per_s": {"rev-vdW-DF2": [-13.2, -7.4, -3.4], "r²SCAN+rVV10": [-15.3, -9.1, -4.8], "optB88-vdW": [-13.4, -7.6, -3.5], "RPBE": [4.3, 7.1, 8.9], "range": [19.6, 16.2, 13.7], "range_without_RPBE": [2.1, 1.7, 1.4]}}, "in_rev-vdW-DF2": {"bonded": "Al to 4 Al and 1 Ta; N to 1 Al (×2)", "bonds_to_the_slab_Å": {"Al1–Ta(s)": [2.8], "Al1–Al(s)": [2.84, 2.84, 3.14, 3.14], "N6–Al(s)": [2.03], "N15–Al(s)": [2.03]}, "own_bonds_Å": {"Al1–N6": 2.02, "C2–N6": 1.48, "N6–C7": 1.48, "Al1–N15": 2.02, "C11–N15": 1.48, "N15–C16": 1.48, "Al1–I20": 2.65}, "bader_charge_e": -0.9, "bader_charges_e": {"Al1": 1.63, "C2": 0.29, "N6": -1.49, "C7": 0.3, "C11": 0.29, "N15": -1.49, "C16": 0.3, "I20": -0.73}, "work_function_eV": {"clean": 4.01, "with_it": 3.72}, "d_band_centre_of_the_bonded_atoms_when_clean_eV": 0.47, "largest_move_of_a_slab_atom_Å": 0.16, "wavenumbers_cm-1": "31 37 64 69 113 134 172 182 194 201 220 231 244 265 271 288 312 337 358 378 435 462 494 497 878 883 1011 1015 1069 1074 1081 1086 1134 1137 1193 1197 1379 1385 1403 1409 1411 1416 1426 1429 1433 1445 1457 1461 2892 2893 2896 2900 2946 2953 2957 2958 2974 2975 2996 3012", "poses_and_their_eV_above_it_on_the_structures_mesh": [["Al to 4 Al and 1 Ta; N to 1 Al (×2)", 0.0], ["Al to 2 Al and 1 Ta; N to 1 Al (×2)", 0.27], ["Al to 3 Al and 1 Ta; N to 1 Al (×2); I to 1 Al", 0.32]], "structure_Å": "Al1 0.00 0.00 1.56; C2 0.13 -2.71 2.79; H3 0.64 -3.69 2.75; H4 -0.04 -2.43 3.84; H5 -0.85 -2.82 2.31; N6 0.96 -1.69 2.11; C7 2.24 -1.62 2.85; H8 2.08 -1.23 3.87; H9 2.69 -2.63 2.93; H10 2.96 -0.97 2.34; C11 0.11 2.71 2.78; H12 -0.06 2.44 3.84; H13 -0.87 2.81 2.30; H14 0.61 3.70 2.74; N15 0.96 1.70 2.11; C16 2.23 1.64 2.86; H17 2.66 2.65 2.94; H18 2.96 1.00 2.35; H19 2.07 1.25 3.88; I20 -2.14 -0.01 3.12; Ta(s) -0.24 0.00 -1.22; Al(s) 1.18 -2.16 0.15; Al(s) -1.64 2.12 -0.08; Al(s) -1.64 -2.12 -0.08; Al(s) 1.18 2.16 0.15"}, "run_times": ["a search for a fragment's poses with the learned potential PET-MAD (104 atoms): 599 s on 16 vCPUs (AMD EPYC).", "relaxations with a learned potential, and not DFT (104 atoms): 26 s on one shared H100.", "rev-vdW-DF2 relaxation of a slab, 5 runs (84 to 104 atoms): 35 to 366 s each on 16 vCPUs (AMD EPYC, Intel Xeon).", "rev-vdW-DF2 single point on a slab, with a search for lower electronic states, 3 runs (84 to 104 atoms): 18 to 284 s each on 16 vCPUs (AMD EPYC).", "r²SCAN+rVV10 single point on a slab, with a search for lower electronic states, 2 runs (84 to 104 atoms): 126 to 646 s each on 16 vCPUs (AMD EPYC, Intel Xeon).", "optB88-vdW single point on a slab, with a search for lower electronic states, 2 runs (84 to 104 atoms): 29 to 104 s each on 16 vCPUs (AMD EPYC, Intel Xeon).", "RPBE single point on a slab, with a search for lower electronic states, 2 runs (84 to 104 atoms): 28 to 129 s each on 16 vCPUs (AMD EPYC, Intel Xeon).", "rev-vdW-DF2 force constants of an adsorbate by finite differences in the DFT code, 4 runs (104 atoms): 478 to 765 s each on 16 vCPUs (AMD EPYC, Intel Xeon)."]}